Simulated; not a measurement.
{"formula": "NaGdP2S6", "space_group": "P-1", "property": "Mössbauer parameters", "of": {"nucleus": "155Gd"}, "method": {"name": "r²SCAN", "program": "dft", "known_error": "In our tests its isomer shifts missed 17 measured ones by 0.02 mm/s on average, of a range of 0.7."}, "notes": ["The parameters are for atoms at rest. Velocities are for the γ ray of 86.5 keV. The coupling is eQVzz, for the ground level's tabulated quadrupole moment Q of +1270 mb (Stone, IAEA, INDC(NDS)-0833, 2021).", "The isomer shift is against a source in SmPd₃, from the density at the nucleus by a straight line that is fitted to the measured shifts of 17 sites. Thirteen of those sites are in closely related silicides, and none is in an oxide. In our tests on three metals, Vzz was 0.4 to 1.6 times the measured one.", "Spin–orbit coupling is left out, which can move the gradients at and beside Gd. In our tests it moved some heavy elements' by next to nothing, and Bi's in Bi₂Se₃ by over half.", "The gradients are those of the magnetic state, whose order, uneven filling of the orbitals or slight distortion can give a site a gradient or an asymmetry that the structure's symmetry forbids.", "Where the asymmetry is near 1, the signs and Vzz's axis say little.", "The remaining notes are on the crystal's structure and ground state.", "The gap in r²SCAN is typically 20 to 30% too narrow, by our tests.", "r²SCAN can choose the wrong magnetic order, or give one to a crystal that really has none."], "caution": "The crystal's structure or ground state is in some doubt; see the notes after the results.", "values": {"sites": {"Gd": {"isomer_shift_mm_per_s": 0.6, "quadrupole_coupling_mm_per_s": -3.2, "Vzz_1e21_V_per_m2": -7.27, "asymmetry": 0.88, "Vzz_axis": "at 20° to its shortest bond (to S)"}}}, "structure": {"cell": {"a": 6.966, "b": 7.205, "c": 9.188, "alpha": 87.2, "beta": 87.83, "gamma": 87.68}, "sites": [["Na", "2i", 0.0291, 0.1011, 0.2228], ["Gd", "2i", 0.4798, 0.6187, 0.2491], ["P", "2i", 0.1464, 0.5394, 0.5296], ["P", "2i", 0.4347, 0.8928, 0.9358], ["S", "2i", 0.1425, 0.5353, 0.7498], ["S", "2i", 0.1941, 0.7881, 0.4298], ["S", "2i", 0.2071, 0.8023, 0.0596], ["S", "2i", 0.3316, 0.3372, 0.4542], ["S", "2i", 0.3572, 0.3154, 0.0617], ["S", "2i", 0.3732, 0.0164, 0.7415]], "relaxed_in": "r²SCAN", "starting_structure": "a guess, made by putting other elements into another crystal's structure, and relaxing or resizing it with learned potentials"}, "ground_state": {"method": "r²SCAN", "program": "dft", "energy_above_hull_meV_per_atom": 0, "magnetic_order": "ferromagnetic", "kind_of_order_is_decided_in_this_method": false}, "notes_on_the_results": {"notes": ["No hyperfine field is given, since in our tests at Eu and Gd its contact part was 3 to 8 times the whole measured field.", "The remaining notes are on the crystal's structure and ground state.", "The magnetic order is undecided, since the lowest states are too close to rank with confidence."]}, "run_times": {"this_property": ["r²SCAN single point with electric field gradients (20 atoms, 96 k-points, spin-polarised): 2.2 min on 16 vCPUs (Intel Xeon)."]}}